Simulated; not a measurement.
{"formula": "Zr3Pd3In2Al", "space_group": "Amm2", "property": "Bader charges", "method": {"name": "r²SCAN, with Bader's analysis of the density", "program": "our DFT code", "known_error": "In our tests on over 100 crystals, our DFT code's and VASP's mean charges of an element differed by 0.01 e in the median, and by about 0.3 e at most, in perchlorates, where our DFT code's match a calculation with all the electrons."}, "notes": ["A Bader charge is not an oxidation state: in a salt it's usually smaller, and in an alloy it also counts how the atoms share the space.", "Our own script averages the atoms' charges, and gives any maximum of the density on a bond between two like atoms of a non-metal or metalloid to those atoms.", "Electrons between the atoms, as in an electride, count as an atom's unless the density has a maximum there."], "structure": {"cell": {"a": 3.605, "b": 12.89, "c": 7.318}, "sites": [["Zr", "2a", 0, 0, 0], ["Zr", "4d", 0, 0.1969, 0.3841], ["Pd", "2a", 0, 0, 0.569], ["Pd", "4e", 0.5, 0.1619, 0.0992], ["In", "4e", 0.5, 0.1323, 0.7224], ["Al", "2b", 0.5, 0, 0.3277]], "relaxed_in": "r²SCAN", "starting_structure": "a calculated one from the Open Quantum Materials Database"}, "values": {"mean_charges_e": {"Zr": 1.6, "Pd": -1.89, "In": -0.19, "Al": 1.24}, "mean_basin_volumes_Å3": {"Zr": 15.0, "Pd": 24.3, "In": 20.9, "Al": 10.3}}, "ground_state": {"method": "r²SCAN", "program": "our DFT code", "energy_above_hull_meV_per_atom": 1, "magnetic_order": "none"}, "run_times": {"this_property": ["Our DFT code, r²SCAN single point with Bader charges (9 atoms, 540 k-points): 50 s on 4 vCPUs (AMD EPYC)."]}}